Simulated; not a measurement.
{"material": "amorphous Ti₀.₆Hf₀.₄O₂ on monolayer WSe₂", "family": "amorphous insulators on monolayer channels", "design": {"channel": "WSe2", "host": "Ti", "guest": "Hf", "share": 0.4, "nitrogen": 0}, "what": "one periodic stack of amorphous Ti₀.₆Hf₀.₄O₂ and monolayer WSe₂, with two interfaces", "formula": "Hf16Ti24W12H8O84Se24", "method": "A stack is periodic, with one perfect trigonal prismatic sheet of 12 formula units between the two faces of a film of the insulator. The film was melted and quenched alone by the learned potential PET-MAD, with every mass set to 25 u, and four hydrogens on each face, which extra anions balance (two H₂O in an oxide). Restraints kept it within 21 Å, the anions apart, and each hydrogen on an anion near its face. That potential, with D3's dispersion, laid the sheet on the film and set the stack's height. Then r²SCAN+rVV10 relaxed its atoms for up to about eight steps at Γ, and r²SCAN at one other k-point lined up the sheet and the film's middle by the potentials at their atoms. The insulator's edges are medians over 6 cells of the glass alone, which PET-MAD quenched and r²SCAN relaxed. They are from PBE0 with 1/ε∞ of exact exchange, in one snapshot of PET-MAD's zero-point and 300 K vibrations. The sheet is cut from the 2H crystal, as r²SCAN+rVV10 relaxes that. Its edges are the free sheet's in HSE06, each moved as spin–orbit coupling moves r²SCAN's. The code is our DFT code, but for the crystal, the spin–orbit shifts and the glass's ε∞, which are VASP's.", "check_against_measurements": {"summary": "This method failed its check, against 20 barriers for holes by photoemission on MoS₂ and WS₂ of one or more layers. A change of insulator was 1.31 eV off (root mean square), where 0.5 was allowed and predicting no change gives 1.28. The values were 1.0 eV off, and the worst, one each of TiO₂ and ZnO, 2.5 eV. Three changes of channel on silica were 0.95 eV off, against 0.57. Six conduction edges by internal photoemission were from 0.4 eV too low to 1.4 eV too high. These figures are from before hydrogen was tethered to the anions in the melt. The channel's gap, which the barrier for electrons subtracts, is unchecked, as are the density, the permittivity and the bonds.", "properties": {}}, "caveats": ["The barriers rest on the dipoles of the film's faces, which the potential and the assumed amount of hydrogen set, and the standard errors leave that out. The potential feels no long-range field, and nothing keeps a film unpolarised. So a stack's barriers are for the film's middle, between faces whose own can differ by 2 eV. An insulator that is grown on a sheet may meet it quite differently, and its screening of the sheet's gap isn't included.", "A stack has a gap if r²SCAN gives it over 0.3 eV at its one k-point. The others are averaged in, and the mean is unsound if they are the majority.", "By our own rule, a cell is partly crystallised if its cations' strongest Bragg peak is over half a perfect crystal's. Glassy ones have 0.15 to 0.4 of it, and some lie between.", "The hybrid's gaps of these glasses can miss those of real films by about 2 eV either way. Silica's is 9.9 eV against a measured 8.9 (Afanas'ev and Stesmans, 2000).", "The quick quench leaves defects in some films, such as molecules of water, or silicon with under four anions."], "this_stack": {"electron_barrier_ev": -0.182, "hole_barrier_ev": 3.334, "r2scan_gap_at_one_k_point_ev": 1.048}, "mean_of_all_stacks": {"electron_barrier_ev": -0.011, "hole_barrier_ev": 3.162, "percent_with_a_gap": 100.0}, "partly_crystallised": false, "strongest_bragg_peak_of_the_cations": 0.263, "closest_pair_across_without_hydrogen": {"atoms": "Se–O", "angstrom": 2.95}, "hydrogens_on_no_anion": 0, "oxygens_with_two_or_more_hydrogens": 0, "quench_ps": 14.7, "structure_from_learned_potential": {"lattice_angstrom": [[11.424, 0.0, 0.0], [-5.712, 9.894, 0.0], [0.0, 0.0, 23.04]], "sites_fractional": [["W", 0.1842, 0.6739, 0.0672], ["Se", 0.8495, 0.3399, 0.9952], ["Se", 0.8489, 0.3395, 0.1386], ["W", 0.3498, 0.0071, 0.0682], ["Se", 0.0171, 0.6742, 0.9961], ["Se", 0.0175, 0.6734, 0.1395], ["W", 0.1836, 0.173, 0.0691], ["Se", 0.8501, 0.8404, 0.996], ["Se", 0.8504, 0.8407, 0.1404], ["W", 0.3514, 0.5078, 0.0687], ["Se", 0.0174, 0.1722, 0.9963], ["Se", 0.0158, 0.174, 0.1404], ["W", 0.5175, 0.8405, 0.0679], ["Se", 0.1847, 0.5061, 0.9953], ["Se", 0.1817, 0.5061, 0.1385], ["W", 0.518, 0.34, 0.0698], ["Se", 0.1834, 0.0077, 0.9961], ["Se", 0.1834, 0.0062, 0.1409], ["W", 0.684, 0.6741, 0.0683], ["Se", 0.3529, 0.3407, 0.9987], ["Se", 0.3499, 0.3407, 0.1416], ["W", 0.8495, 0.0064, 0.0683], ["Se", 0.5172, 0.6732, 0.996], ["Se", 0.5177, 0.6748, 0.1403], ["W", 0.6824, 0.1724, 0.0677], ["Se", 0.3511, 0.8411, 0.9956], ["Se", 0.3498, 0.8399, 0.1395], ["W", 0.8497, 0.5071, 0.0678], ["Se", 0.5164, 0.1743, 0.9962], ["Se", 0.5167, 0.1718, 0.1408], ["W", 0.0169, 0.841, 0.0682], ["Se", 0.682, 0.506, 0.9965], ["Se", 0.6853, 0.5082, 0.141], ["W", 0.0161, 0.3392, 0.067], ["Se", 0.6839, 0.0065, 0.9955], ["Se", 0.6829, 0.0069, 0.1404], ["Ti", 0.7352, 0.5218, 0.6675], ["O", 0.0938, 0.0195, 0.8253], ["Hf", 0.3564, 0.8596, 0.4709], ["O", 0.6952, 0.3294, 0.4382], ["O", 0.6469, 0.6165, 0.6492], ["O", 0.3411, 0.2996, 0.5782], ["O", 0.4166, 0.7663, 0.729], ["O", 0.9405, 0.0249, 0.3661], ["O", 0.4116, 0.0845, 0.6397], ["O", 0.1404, 0.2853, 0.7713], ["Ti", 0.5135, 0.1706, 0.453], ["Ti", 0.6917, 0.7229, 0.5675], ["Ti", 0.0721, 0.602, 0.5055], ["O", 0.3007, 0.8348, 0.3871], ["Ti", 0.8928, 0.6366, 0.7973], ["O", 0.2387, 0.263, 0.885], ["Ti", 0.4655, 0.2555, 0.6126], ["Ti", 0.3148, 0.9928, 0.352], ["Ti", 0.9974, 0.1946, 0.7042], ["Ti", 0.8835, 0.2058, 0.5562], ["O", 0.7918, 0.7892, 0.294], ["Hf", 0.7832, 0.3382, 0.7481], ["Ti", 0.551, 0.6844, 0.4382], ["O", 0.5526, 0.0365, 0.4709], ["O", 0.677, 0.8605, 0.3976], ["O", 0.4209, 0.4932, 0.427], ["O", 0.9167, 0.2699, 0.7477], ["O", 0.917, 0.4677, 0.806], ["Ti", 0.3188, 0.3201, 0.7254], ["O", 0.6505, 0.3914, 0.6044], ["Ti", 0.2271, 0.3748, 0.5945], ["Hf", 0.7589, 0.8885, 0.8009], ["Hf", 0.7537, 0.4456, 0.5254], ["Hf", 0.0384, 0.5836, 0.6437], ["O", 0.6888, 0.6429, 0.413], ["O", 0.6028, 0.4616, 0.488], ["O", 0.2744, 0.4436, 0.5167], ["O", 0.6127, 0.0357, 0.6835], ["O", 0.015, 0.3832, 0.256], ["O", 0.8049, 0.0794, 0.2854], ["Ti", 0.2857, 0.9184, 0.6152], ["O", 0.1442, 0.7903, 0.4928], ["O", 0.6113, 0.1934, 0.7759], ["Ti", 0.1085, 0.1237, 0.4021], ["Hf", 0.9112, 0.847, 0.689], ["O", 0.8494, 0.6391, 0.8726], ["Hf", 0.7097, 0.9623, 0.6426], ["O", 0.3138, 0.911, 0.2872], ["Hf", 0.3694, 0.768, 0.3176], ["Hf", 0.868, 0.7411, 0.4595], ["O", 0.0685, 0.7432, 0.7838], ["O", 0.1073, 0.9558, 0.7027], ["O", 0.844, 0.4215, 0.6689], ["O", 0.4121, 0.4969, 0.7439], ["O", 0.9433, 0.7465, 0.3786], ["O", 0.5244, 0.6156, 0.5273], ["O", 0.4564, 0.2898, 0.4127], ["O", 0.3686, 0.8593, 0.5636], ["O", 0.9128, 0.6731, 0.6638], ["Hf", 0.2357, 0.4963, 0.4182], ["Hf", 0.2279, 0.7136, 0.7553], ["O", 0.6971, 0.4868, 0.3334], ["O", 0.6851, 0.232, 0.2723], ["Ti", 0.7834, 0.9248, 0.3307], ["O", 0.7231, 0.0273, 0.558], ["Ti", 0.1976, 0.9974, 0.7713], ["O", 0.6324, 0.9556, 0.8104], ["Ti", 0.1744, 0.99, 0.4981], ["O", 0.0348, 0.3137, 0.8625], ["O", 0.2015, 0.5852, 0.8197], ["Hf", 0.7049, 0.9848, 0.4689], ["Ti", 0.6203, 0.4431, 0.4055], ["Ti", 0.0087, 0.4938, 0.3118], ["O", 0.51, 0.8063, 0.4855], ["O", 0.1731, 0.607, 0.5778], ["O", 0.8475, 0.767, 0.769], ["O", 0.1756, 0.2677, 0.6668], ["O", 0.7482, 0.1282, 0.3971], ["O", 0.9158, 0.0234, 0.7297], ["O", 0.204, 0.0711, 0.3575], ["O", 0.8287, 0.8745, 0.6161], ["O", 0.8047, 0.2954, 0.5234], ["O", 0.8943, 0.3796, 0.3647], ["O", 0.941, 0.5385, 0.5658], ["Ti", 0.6505, 0.1013, 0.3265], ["Ti", 0.0902, 0.1809, 0.8395], ["O", 0.3236, 0.9287, 0.7755], ["O", 0.217, 0.1685, 0.4765], ["O", 0.0166, 0.9387, 0.4625], ["O", 0.1958, 0.7772, 0.6671], ["O", 0.1755, 0.5685, 0.3471], ["O", 0.6781, 0.8246, 0.7156], ["O", 0.5507, 0.7785, 0.6118], ["Hf", 0.4962, 0.6585, 0.6921], ["O", 0.5021, 0.1072, 0.3625], ["O", 0.75, 0.8283, 0.4971], ["O", 0.953, 0.6076, 0.2833], ["O", 0.3112, 0.1775, 0.7649], ["O", 0.1098, 0.5332, 0.7136], ["O", 0.1773, 0.9672, 0.5758], ["Ti", 0.8626, 0.3024, 0.4368], ["O", 0.055, 0.3288, 0.5788], ["O", 0.2623, 0.6509, 0.4777], ["O", 0.7955, 0.6539, 0.5454], ["Ti", 0.0624, 0.4204, 0.8021], ["O", 0.8842, 0.1514, 0.64], ["O", 0.0413, 0.4426, 0.4585], ["O", 0.8977, 0.5762, 0.4657], ["O", 0.9002, 0.1605, 0.4796], ["Hf", 0.3794, 0.6687, 0.5564], ["O", 0.8932, 0.0515, 0.855], ["O", 0.4832, 0.2206, 0.5238], ["O", 0.4587, 0.3332, 0.6787], ["O", 0.7343, 0.4961, 0.747], ["O", 0.3426, 0.6571, 0.2484], ["O", 0.3248, 0.0217, 0.4512], ["O", 0.42, 0.6781, 0.3837], ["O", 0.1544, 0.2994, 0.3936], ["O", 0.565, 0.92, 0.3092], ["O", 0.3435, 0.5411, 0.6283], ["Hf", 0.3937, 0.3554, 0.4916], ["Hf", 0.5265, 0.0001, 0.7591], ["Ti", 0.8418, 0.6618, 0.3194], ["O", 0.6743, 0.7505, 0.86], ["H", 0.674, 0.307, 0.2847], ["H", 0.9392, 0.3418, 0.2294], ["H", 0.2788, 0.5626, 0.2439], ["H", 0.8937, 0.1593, 0.2874], ["H", 0.8522, 0.1039, 0.8668], ["H", 0.2603, 0.3542, 0.8938], ["H", 0.7095, 0.693, 0.8718], ["H", 0.9123, 0.6565, 0.904]]}, "structure_after_r2scan": {"lattice_angstrom": [[11.424, 0.0, 0.0], [-5.712, 9.894, 0.0], [0.0, 0.0, 23.04]], "sites_fractional": [["W", 0.2071, 0.6346, 0.0642], ["Se", 0.872, 0.2999, 0.9927], ["Se", 0.8717, 0.2992, 0.1359], ["W", 0.3727, 0.9678, 0.0644], ["Se", 0.0393, 0.6343, 0.9922], ["Se", 0.0414, 0.6345, 0.1374], ["W", 0.2064, 0.1336, 0.0657], ["Se", 0.8725, 0.8015, 0.9936], ["Se", 0.8737, 0.801, 0.1381], ["W", 0.3744, 0.4674, 0.0657], ["Se", 0.0396, 0.1329, 0.993], ["Se", 0.0398, 0.1347, 0.1381], ["W", 0.5398, 0.8003, 0.0648], ["Se", 0.208, 0.4672, 0.9924], ["Se", 0.2064, 0.4675, 0.1366], ["W", 0.5413, 0.3, 0.0667], ["Se", 0.2056, 0.9679, 0.9922], ["Se", 0.2067, 0.9669, 0.1379], ["W", 0.7061, 0.6337, 0.0659], ["Se", 0.3762, 0.3001, 0.9946], ["Se", 0.3734, 0.3002, 0.1386], ["W", 0.8726, 0.9678, 0.0658], ["Se", 0.5399, 0.633, 0.9928], ["Se", 0.5398, 0.6346, 0.1383], ["W", 0.7044, 0.1316, 0.0651], ["Se", 0.374, 0.8013, 0.9917], ["Se", 0.373, 0.802, 0.1365], ["W", 0.8733, 0.4682, 0.0651], ["Se", 0.54, 0.1347, 0.9925], ["Se", 0.5384, 0.1312, 0.1383], ["W", 0.0401, 0.801, 0.0652], ["Se", 0.7053, 0.4664, 0.9935], ["Se", 0.7081, 0.468, 0.1388], ["W", 0.0403, 0.3003, 0.0645], ["Se", 0.7063, 0.9667, 0.9923], ["Se", 0.705, 0.966, 0.1381], ["Ti", 0.7264, 0.5293, 0.669], ["O", 0.087, 0.0301, 0.8246], ["Hf", 0.3495, 0.8709, 0.4718], ["O", 0.6879, 0.3396, 0.4381], ["O", 0.6393, 0.6255, 0.6499], ["O", 0.3365, 0.3139, 0.5789], ["O", 0.4105, 0.7781, 0.7282], ["O", 0.932, 0.0363, 0.3681], ["O", 0.4056, 0.094, 0.6415], ["O", 0.1347, 0.2964, 0.7714], ["Ti", 0.5048, 0.1806, 0.4531], ["Ti", 0.685, 0.7336, 0.5686], ["Ti", 0.065, 0.6138, 0.5063], ["O", 0.298, 0.848, 0.3876], ["Ti", 0.8847, 0.6441, 0.7974], ["O", 0.2425, 0.2807, 0.8824], ["Ti", 0.4574, 0.2648, 0.6131], ["Ti", 0.3091, 0.0036, 0.3517], ["Ti", 0.9924, 0.2035, 0.7054], ["Ti", 0.8778, 0.2173, 0.5568], ["O", 0.7835, 0.8026, 0.2953], ["Hf", 0.7742, 0.344, 0.7494], ["Ti", 0.543, 0.6963, 0.439], ["O", 0.5449, 0.0471, 0.471], ["O", 0.6711, 0.8725, 0.3996], ["O", 0.4108, 0.506, 0.4293], ["O", 0.9091, 0.2778, 0.7472], ["O", 0.9101, 0.4755, 0.8052], ["Ti", 0.312, 0.3312, 0.7265], ["O", 0.642, 0.4005, 0.605], ["Ti", 0.2202, 0.3882, 0.5958], ["Hf", 0.7549, 0.8996, 0.8031], ["Hf", 0.7455, 0.4548, 0.5265], ["Hf", 0.0292, 0.5912, 0.6443], ["O", 0.6789, 0.6527, 0.4157], ["O", 0.5953, 0.4716, 0.4888], ["O", 0.2654, 0.4545, 0.5188], ["O", 0.6138, 0.0527, 0.6865], ["O", 0.0182, 0.3997, 0.2578], ["O", 0.7997, 0.0957, 0.2879], ["Ti", 0.2782, 0.9289, 0.6167], ["O", 0.1364, 0.8011, 0.4929], ["O", 0.605, 0.201, 0.7802], ["Ti", 0.1012, 0.1353, 0.4026], ["Hf", 0.9019, 0.8553, 0.6904], ["O", 0.8437, 0.6446, 0.8729], ["Hf", 0.7035, 0.9743, 0.6436], ["O", 0.3091, 0.9216, 0.2874], ["Hf", 0.3647, 0.7794, 0.3176], ["Hf", 0.86, 0.7522, 0.4601], ["O", 0.0603, 0.7492, 0.7833], ["O", 0.0989, 0.9633, 0.703], ["O", 0.8351, 0.4293, 0.6697], ["O", 0.407, 0.509, 0.7443], ["O", 0.9334, 0.7569, 0.3793], ["O", 0.5167, 0.6261, 0.5282], ["O", 0.4502, 0.3031, 0.4132], ["O", 0.3601, 0.8699, 0.5646], ["O", 0.9038, 0.6813, 0.6647], ["Hf", 0.227, 0.5089, 0.4182], ["Hf", 0.2206, 0.7238, 0.7551], ["O", 0.695, 0.503, 0.335], ["O", 0.6748, 0.2458, 0.2747], ["Ti", 0.7743, 0.9372, 0.3318], ["O", 0.7144, 0.0408, 0.5592], ["Ti", 0.1907, 0.0079, 0.7717], ["O", 0.6239, 0.9603, 0.811], ["Ti", 0.1678, 0.0031, 0.4984], ["O", 0.0308, 0.3233, 0.862], ["O", 0.1949, 0.5951, 0.8192], ["Hf", 0.6981, 0.9965, 0.4707], ["Ti", 0.616, 0.454, 0.4064], ["Ti", 0.004, 0.5084, 0.3113], ["O", 0.5029, 0.818, 0.4868], ["O", 0.1649, 0.6178, 0.5779], ["O", 0.8388, 0.7733, 0.7695], ["O", 0.1708, 0.2783, 0.6676], ["O", 0.7418, 0.141, 0.399], ["O", 0.9107, 0.0325, 0.7314], ["O", 0.1974, 0.0822, 0.3592], ["O", 0.8206, 0.8838, 0.6169], ["O", 0.7981, 0.3062, 0.5231], ["O", 0.8881, 0.3924, 0.3648], ["O", 0.9324, 0.5498, 0.5664], ["Ti", 0.6457, 0.1145, 0.3269], ["Ti", 0.0878, 0.1951, 0.8415], ["O", 0.3159, 0.9371, 0.7755], ["O", 0.2105, 0.1809, 0.4772], ["O", 0.0093, 0.9502, 0.463], ["O", 0.1855, 0.7851, 0.6672], ["O", 0.1664, 0.5848, 0.3498], ["O", 0.6748, 0.8353, 0.7158], ["O", 0.5443, 0.7905, 0.6125], ["Hf", 0.4914, 0.6706, 0.6931], ["O", 0.4951, 0.1179, 0.3645], ["O", 0.7438, 0.8409, 0.4989], ["O", 0.9493, 0.6226, 0.283], ["O", 0.3049, 0.1879, 0.7645], ["O", 0.1032, 0.5415, 0.7134], ["O", 0.174, 0.9807, 0.576], ["Ti", 0.8557, 0.3152, 0.4359], ["O", 0.0472, 0.3446, 0.5819], ["O", 0.2559, 0.6627, 0.4786], ["O", 0.7874, 0.6635, 0.5458], ["Ti", 0.0574, 0.4309, 0.8016], ["O", 0.8816, 0.1576, 0.6398], ["O", 0.0345, 0.4549, 0.4596], ["O", 0.8871, 0.5855, 0.4659], ["O", 0.8963, 0.1707, 0.4816], ["Hf", 0.3725, 0.6806, 0.5576], ["O", 0.8886, 0.0626, 0.8556], ["O", 0.4762, 0.2303, 0.5245], ["O", 0.4512, 0.3427, 0.679], ["O", 0.7239, 0.5013, 0.7478], ["O", 0.3364, 0.659, 0.2533], ["O", 0.3171, 0.0328, 0.4519], ["O", 0.4136, 0.6908, 0.3846], ["O", 0.1467, 0.3118, 0.3945], ["O", 0.5624, 0.9321, 0.3114], ["O", 0.3371, 0.5542, 0.6295], ["Hf", 0.3872, 0.3688, 0.4925], ["Hf", 0.5197, 0.0089, 0.7609], ["Ti", 0.8375, 0.6763, 0.3181], ["O", 0.6714, 0.7592, 0.8606], ["H", 0.6673, 0.3233, 0.2869], ["H", 0.9597, 0.3661, 0.2238], ["H", 0.2739, 0.5688, 0.2404], ["H", 0.8884, 0.1763, 0.2869], ["H", 0.846, 0.109, 0.8728], ["H", 0.2693, 0.3699, 0.8972], ["H", 0.7039, 0.6998, 0.8733], ["H", 0.9006, 0.6422, 0.9035]]}, "definitions": "The barrier for holes is the channel's valence edge less the insulator's, and that for electrons is the insulator's conduction edge less the channel's. By our own rule, the glass's valence edge passes over one filled level for every 20 anions, which in oxides usually puts it 0.2 to 0.7 eV under the highest, and with nitrogen can put it further. Its conduction edge passes over up to as many empty levels that are spread over fewer than ten atoms.", "run_times": ["r²SCAN and HSE06 on the channel in our DFT code, 2 runs (3 to 12 atoms): 24 to 45 s each on 16 vCPUs (AMD EPYC, Intel Xeon).", "melt, quench and vibrations of the glass with PET-MAD, 6 runs (105 atoms): 894 to 1,101 s each on 4 vCPUs (Intel Xeon).", "r²SCAN relaxation of the glass in our DFT code, 6 runs (105 atoms): 194 to 494 s each on 16 vCPUs (AMD EPYC).", "levels of the glass in our DFT code, once with HSE06 and twice with dielectric-dependent PBE0, 6 runs (105 atoms): 345 to 821 s each on 16 vCPUs (AMD EPYC, Intel Xeon).", "melt and quench of the film with PET-MAD, 16 runs (132 atoms): 2,167 to 2,782 s each on 4 vCPUs (AMD EPYC).", "relaxation of the sheet on the film with PET-MAD and D3, 16 runs (168 atoms): 325 to 737 s each on 4 vCPUs (AMD EPYC, Intel Xeon).", "r²SCAN+rVV10 relaxation of the stack in our DFT code, 16 runs (168 atoms): 107 to 567 s each on 16 vCPUs (AMD EPYC, Intel Xeon)."]}